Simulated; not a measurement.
{"formula": "CsErGeSe3", "space_group": "P2_1/m", "property": "band gap", "method": {"name": "HSE06, without phonons or spin–orbit coupling", "program": "our DFT code", "known_error": "In our tests on six semiconductors with 4f electrons in the core, HSE06's gap was narrower than the measured one, mostly an edge of absorption, by 0.35 eV on average and by up to 0.6."}, "notes": ["HSE06's band edges were sought on its k-mesh, at points where the ground state's bands lie at or near their edges, and where its own levels pointed to a narrower gap. So a place that symmetry doesn't fix is usually taken from those bands, and is only rough.", "Real 4f levels can lie within the gap, and absorb light below it.", "Coordinates of k are in the reciprocal axes of the conventional cell.", "The remaining notes are on the crystal's structure and ground state.", "Er is calculated as trivalent, with its 4f electrons held in the core, so their moment and levels are left out. Its PAW file is pslibrary's, regenerated with an added f projector that was set by agreement with VASP."], "structure": {"cell": {"a": 9.054, "b": 4.009, "c": 11.356, "beta": 112.92}, "sites": [["Cs", "2e", 0.2299, 0.25, 0.2759], ["Er", "2e", 0.6303, 0.25, 0.156], ["Ge", "2e", 0.1262, 0.25, 0.5578], ["Se", "2e", 0.1266, 0.25, 0.773], ["Se", "2e", 0.6029, 0.25, 0.9027], ["Se", "2e", 0.6753, 0.25, 0.4196]], "relaxed_in": "r²SCAN+rVV10", "starting_structure": "a calculated one from the Alexandria database"}, "values": {"band_gap_eV": 1.53, "gap_type": "indirect", "valence_top_at": "near k = (0.04, 0.09, −0.04)", "conduction_bottom_at": "Γ", "least_direct_gap_eV": 1.61, "least_direct_gap_at": "Γ"}, "ground_state": {"method": "r²SCAN+rVV10", "program": "our DFT code", "energy_above_hull_meV_per_atom": 18, "band_gap_eV": 1.2, "magnetic_order_without_4f_moments": "none"}, "notes_on_the_results": {"notes": ["At their nearest, the two edges' k-points lie 0.15 Å⁻¹ apart."]}, "run_times": {"this_property": ["Our DFT code, HSE06 single point with band energies (12 atoms, 48 k-points, bands at 3 k-points): 3.0 min on 32 vCPUs (Intel Xeon)."]}}